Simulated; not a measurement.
{"material": "amorphous Zr₅₁Si₄₉ oxide", "nominal_atomic_percent": {"O": 66.67, "Si": 16.33, "Zr": 17.0}, "how_its_cells_were_made": "The learned potential PET-MAD-S 1.6 cooled 6 melts of about 100 atoms (starting temperature 3800 to 4300 K) at 84 to 94 K/ps, with its pressure corrected to DFT's, to 45% of their starting temperature, and then to 300 K in a few ps. VASP, in r²SCAN+rVV10 without spin, then relaxed each glass's atoms and volume at 0 K. Springs kept the hot anions from pairing. So fast a quench leaves more disorder than a real glass has, and the composition may really crystallise or unmix.", "cells": 6, "density": {"method": "The volume that VASP's r²SCAN+rVV10 gave after the learned potential's quench.", "known_error": "It was 4% from the measured density (root mean square) in 45 oxide glasses and dense films.", "g_per_cm3": 3.82}, "thermal_conductivity": {"method": "Calculated by the harmonic theory of Allen and Feldman, in r²SCAN+rVV10 without spin, by our plane-wave PAW DFT code. That relaxed each cell's atoms again at its volume, to 0.003 eV/Å, and found its force constants by perturbation theory, at 500 eV and Γ. They were interpolated to 4×4×4 wavevectors, with the long-ranged forces of the Born charges. A mode's diffusivity sums its couplings to the others by the heat flux, and we gave that sum's delta function a Gaussian's standard deviation of 1.3 meV, which is four spacings of the lower half of the modes. The modes have Bose–Einstein statistics, and the structure is frozen at every temperature. Anharmonicity, the long free paths of sound waves, any electrons' heat and a film's interfaces are left out.", "known_error": "It usually reads low, and it failed its check on films. For about 55 bulk oxide glasses at room temperature, it gave a median 0.8 of the measured value, and 0.65 to 1.1 for eight in ten. About a quarter of those were measured as diffusivities, which we multiplied by our own heat capacities. For 19 oxide and nitride films the median was 0.8 too, but that range was 0.5 to 1.6, and it predicted the changes between one laboratory's films no better than assuming none. In–Zn and In–Ga–Zn oxides read 0.45 to 0.75, and no oxide of Hf or Zr could be checked. Other temperatures are nearly unchecked, and the cold values can be much lower still, as Si₃N₄'s was at 100 K.", "numerical_tests": "In tests on three to fourteen oxide cells each, other k-points, a higher cutoff or HSE06 moved the value at 300 K by under 2%. Twice the atoms moved Al₂O₃'s by 2%, and SiO₂'s by −1 ± 8%. VASP's force constants, with our own sum, agreed within 3% in two cells.", "cautions": ["Some of these results are doubtful; see the notes after them."], "at_300_k_w_per_m_k": 0.8, "its_standard_error_over_the_cells": 0.02, "by_cell_at_300_k_w_per_m_k": {"1": 0.86, "2": 0.829, "3": 0.75, "4": 0.811, "5": 0.743, "6": 0.805}, "thermal_diffusivity_at_300_k_mm2_per_s": 0.382, "by_temperature_w_per_m_k": {"100 K": 0.406, "150 K": 0.558, "200 K": 0.665, "250 K": 0.742, "300 K": 0.8, "400 K": 0.877, "500 K": 0.924, "600 K": 0.954}, "notes_on_the_results": {"cautions": ["In cell 6, some interpolated modes away from Γ are imaginary, and are left out."]}}, "minimum_thermal_conductivity": {"method": "Cahill and Pohl's formula, for comparison, with the speeds of sound from Voigt's averages of VASP's r²SCAN+rVV10 elastic constants. For those a learned potential proposed how the ions follow a strain.", "known_error": "For about 75 oxides and nitrides, the value at 300 K was a median 1.0 times the measured one, and 0.7 to 1.6 for eight in ten. Such cells' Young's moduli average about a fifth under the measured ones, so the speeds are probably a tenth low.", "longitudinal_and_transverse_speeds_km_per_s": [5.52, 3.13], "at_300_k_w_per_m_k": 1.0, "at_high_temperature_w_per_m_k": 1.2}, "thermodynamics": {"method": "Our harmonic sums over the same r²SCAN+rVV10 modes of our DFT code, at constant volume.", "known_error": "They weren't checked against measurements. They leave out anharmonicity, expansion, the glass transition and the configurational entropy.", "heat_capacity_j_per_g_k": {"100 K": 0.209, "150 K": 0.325, "200 K": 0.417, "250 K": 0.49, "300 K": 0.548, "400 K": 0.629, "500 K": 0.68, "600 K": 0.714}, "vibrational_entropy_at_300_k_j_per_k_and_mole_of_atoms": 16.7, "zero_point_energy_mev_per_atom": 85.6}, "vibrations": {"method": "Our sums over the same harmonic r²SCAN+rVV10 modes and Allen–Feldman diffusivities of our DFT code, with the cells pooled. A participation ratio is 1 where all atoms share a mode's energy equally.", "known_error": "They weren't checked against measurements. In four cells of various glasses, VASP's wavenumbers agreed within about 5 cm⁻¹ (root mean square). So small a cell describes the lowest band poorly, and overstates a localised mode's participation ratio.", "columns": ["per cent of the modes", "their mean diffusivity in mm²/s", "per cent of the conductivity at 300 K", "their mean participation ratio at Γ", "per cent of the infrared intensity at Γ, by the Born charges of every cell"], "by_wavenumber_per_cm": {"0 to 100": [6.4, 0.77, 18.8, 0.32, 0.5], "100 to 200": [15.4, 0.505, 28.8, 0.39, 2.8], "200 to 300": [15.6, 0.37, 19.9, 0.42, 7.2], "300 to 400": [13.8, 0.287, 12.3, 0.4, 12.1], "400 to 500": [11.8, 0.263, 8.3, 0.36, 13.0], "500 to 600": [9.6, 0.269, 5.8, 0.31, 11.5], "600 to 700": [5.2, 0.243, 2.4, 0.21, 6.2], "700 to 800": [4.7, 0.152, 1.1, 0.17, 6.2], "800 to 900": [4.2, 0.12, 0.6, 0.11, 9.4], "900 to 1000": [6.2, 0.197, 1.0, 0.17, 14.5], "1000 to 1100": [4.6, 0.281, 0.9, 0.14, 11.7], "1100 to 1200": [2.1, 0.199, 0.2, 0.07, 4.6], "1200 to 1300": [0.2, 0.056, 0.0, 0.03, 0.3]}}, "dielectric_response": {"method": "Perturbation theory in r²SCAN+rVV10 by our DFT code, on a shifted 2×2×2 mesh, with the ions' part from the harmonic modes at Γ. One soft mode can dominate that part in a cell, so these are medians over every cell.", "known_error": "These weren't themselves checked against measurements. In 356 oxide cells both constants were a median 2% above those of a method in VASP, whose static constant erred by about 25% against measured oxides. That one was 1.6 to 1.8 times too high for five of nine films with much La or Zr, and only 0.4 to 0.6 of the four highest measured constants, those of Nb₂O₅, SrTa₂O₆, LaLuO₃ and a bismuth borate.", "electronic_dielectric_constant": 3.31, "static_dielectric_constant": 11.3, "mean_born_charges_e": {"O": -2.1, "Si": 3.54, "Zr": 4.82}}, "run_times": ["r²SCAN+rVV10 relaxation, perturbation theory with a field and Allen–Feldman sums in our DFT code, 6 runs (99 to 102 atoms): 403 to 606 s each on 16 vCPUs (AMD EPYC)."]}